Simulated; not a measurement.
{"formula": "KHf2(PO4)3", "space_group": "R-3c", "property": "lattice thermal conductivity", "of": {"temperature_K": 600}, "method": {"name": "the phonons' Boltzmann equation with three-phonon, four-phonon and isotope scattering, and wave-like tunnelling between branches, on forces from r²SCAN", "program": "The DFT code, phono3py 4.13 and FourPhonon 1.3, with our own scripts for the force constants", "known_error": "In our tests near 300 K, some in PBEsol, crystals that were too anharmonic for this method or had imaginary modes came out at 0.3 to 4 times the measured value."}, "notes": ["The crystal is taken as perfectly ordered, and any mixing of its elements on one kind of site, as in a solid solution, would usually lower the conductivity, and greatly if their masses differ widely.", "An element's sites are numbered in the order in which the structure lists them.", "Wavevectors q are in the reciprocal axes of the conventional cell.", "The values leave out spin–orbit coupling.", "The remaining notes are on the crystal's structure and ground state.", "The gap in r²SCAN is typically 20 to 30% too narrow, by our tests."], "caution": "Some of these results are doubtful; see the notes after them.", "structure": {"cell": {"a": 8.73, "c": 23.877}, "sites": [["K", "6b", 0, 0, 0], ["Hf", "12c", 0, 0, 0.1494], ["P", "18e", 0.287, 0, 0.25], ["O", "36f", 0.0258, 0.1982, 0.9041], ["O", "36f", 0.0431, 0.2103, 0.1987]], "relaxed_in": "r²SCAN", "starting_structure": "a calculated one from the Materials Cloud three-dimensional crystals database, as copied in the data set Massive Atomic Diversity"}, "values": {"conductivity_W_per_m_K": null}, "ground_state": {"method": "r²SCAN", "program": "dft", "energy_above_hull_meV_per_atom": 0, "magnetic_order": "none"}, "notes_on_the_results": {"notes": ["The conductivity isn't settled, since the calculation gives its phonons a mean width of 13.8% of their frequencies, which is too wide for the method, whose limit is 8%. That width may be the method's error, since the crystal has stiff bonds, with phonons up to 1233 cm⁻¹, and where such bonds swing, as in a molecular ion, this method can overstate four-phonon scattering. Without four-phonon scattering, whose calculated rates are unsure once they are so high, the mean width would be 5.9%. The fitted force constants give no imaginary phonon.", "The solution itself came to 0.92 W/(m K), as a mean over directions. That and the figures below may be far off, and count as no values. In our tests, crystals that were too anharmonic mostly came out at 0.4 to 0.9 times their measured conductivities, but CuI at 4 times. The force constants were fitted to the forces in 40 randomly displaced supercells, with Born charges found by perturbation theory with r²SCAN.", "By direction, the solution came to 0.93 W/(m K) in the plane of a and b, and 0.90 along c.", "The heat capacity is 2.46 MJ/(m³ K). In displacements as large as classical thermal motion's, the cubic forces are 18% of the harmonic ones. The strongest bonds set that figure, which says little of a loosely held atom. Over all the modes, most of which carry little heat, the phonons' widths are on average 13.8% of their frequencies, and would be 5.9% without four-phonon scattering. Four-phonon collisions make 46% of the scattering of those that carry the heat.", "Half of the heat is carried by phonons below 67 cm⁻¹, and nine tenths below 325, in a spectrum that reaches 1233 and whose widest gap runs from 652 to 1021. Half is carried by free paths of over 0.89 nm, in modes that hold 1.3% of the heat capacity. Half is carried by phonons that are faster than 2.5 km/s, and half by those that live longer than 0.50 ps. These medians follow whichever modes still carry the heat, so more scattering can raise them.", "By frequency, in steps of 50 cm⁻¹ from zero, the shares of the heat are 39, 26, 12, 7, 3, 1, 3, 3 and 1%, with 4% above 450. By branch, counted from the lowest at each wavevector, the first 6 carry 19, 17, 4, 2, 6 and 4%, and the other 102 together 47%.", "These are the 8 modes with the largest shares of the heat on this mesh of 225 wavevectors, each with its number of equivalent wavevectors, its frequency, speed and lifetime, and their joint share: branch 1 at q = (1/5, 0, 0), ×6, 28 cm⁻¹, 3.2 km/s, 5.8 ps, 10.7%; branch 2 at q = (1/5, 0, 0), ×6, 35 cm⁻¹, 3.8 km/s, 2.1 ps, 5.4%; branch 2 at q = (0, 1/5, 1/3), ×6, 31 cm⁻¹, 3.4 km/s, 2.9 ps, 5.0%; branch 2 at q = (1/5, 0, 1/3), ×6, 36 cm⁻¹, 3.1 km/s, 2.3 ps, 3.1%; branch 1 at q = (0, 0, 1/3), ×2, 19 cm⁻¹, 4.0 km/s, 5.4 ps, 2.3%; branch 2 at q = (0, 0, 1/3), ×2, 19 cm⁻¹, 4.0 km/s, 5.4 ps, 2.3%; branch 1 at q = (0, 1/5, 1/3), ×6, 29 cm⁻¹, 2.6 km/s, 2.2 ps, 2.2%; branch 3 at q = (0, 0, 1/3), ×2, 30 cm⁻¹, 6.2 km/s, 2.1 ps, 2.2%. The modes nearest Γ also stand for the longer waves that the mesh misses, so their shares, and those of the lowest frequencies, depend on the mesh. The four-phonon rates are sampled at random, so the lifetime and share of a mode that is scattered mostly that way can be far off.", "It would be 35% higher without four-phonon scattering, the same with one isotope of each element, and the same by relaxation times. Tunnelling between modes gives 73% of it, or 0.67 W/(m K), which is left out of the shares of the heat above. Our own correction for the longest sound waves, which phono3py's mesh samples poorly, gives 3% of the conductivity. In grains of 100 nm, whose walls scatter every phonon, it is 0.91 W/(m K), or 99% as much. That includes 0.67 W/(m K) of tunnelling, which was calculated again with the walls' scattering added to the modes' widths. Of the heat in those grains, tunnelling aside, half is carried below 68 cm⁻¹ and nine tenths below 331, and the lowest three branches carry 38%. With tunnelling, the conductivity within such a grain is 0.92 W/(m K) along a, 0.92 along b and 0.89 along c. Tunnelling isn't calculated again for the mean values without four-phonon scattering and with one isotope of each element, but is held at 0.67 W/(m K).", "By the fitted force constants, the lowest optical mode at Γ is 49 cm⁻¹, moving the atoms mostly perpendicular to c, with 95% of its kinetic energy on O (68% on O1 and 26% on O2); and the lowest mode of the waves that double the cell, at q = (0, 1/2, 1), is 35 cm⁻¹, moving the atoms mostly perpendicular to c, with 60% of its kinetic energy on K and 32% on O (22% on O2). Under 40 cm⁻¹ the fit can be off by tens of cm⁻¹, and can hide a weak instability. A mode can be low because its atoms are heavy, so these shares needn't show which atom is held most loosely.", "At 600 K its phonons are strongly damped. Heat then also shifts their frequencies, which is left out, and can change the value by a third or more. The widths and the four-phonon share may be too high, and the conductivity too low, since the crystal has stiff bonds, with phonons up to 1233 cm⁻¹, and where such bonds swing, as in a molecular ion, this method can overstate four-phonon scattering.", "A separate calculation of its harmonic spectrum, by frozen waves, found no imaginary mode at its own wavevectors."]}, "run_times": {"this_property": ["Drawing of randomly displaced supercells: 3 s on 4 vCPUs (AMD EPYC).", "r²SCAN single point, 44 runs: from 10 s (108 atoms, 2 k-points) to 68 s (180 atoms, 4 k-points) on 16 vCPUs, summing to 18 min.", "r²SCAN DFPT permittivity and Born charges with their ground state (36 atoms, 25 k-points, further k-points of its own for the field's response): 24 s on 16 vCPUs (AMD EPYC).", "phono3py and FourPhonon, phonon Boltzmann transport with three-phonon scattering and randomly sampled four-phonon processes, after a fit of force constants to given forces (36 atoms, 225 three-phonon q-points): 16 min on 16 vCPUs (AMD EPYC).", "Together these used 9.2 vCPU-hours."]}}